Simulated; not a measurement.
{"formula": "LaP3O9", "space_group": "C222_1", "property": "piezoelectric response", "method": {"name": "r²SCAN, from the Berry phases and stresses of strained cells, the Born charges and the vibrations at Γ, at 0 K", "program": "dft", "known_error": "In our tests of r²SCAN on three crystals like wurtzite, d₃₃ was 2 to 20% from the measured one, and a soft crystal's coefficients, or those whose electrons' and atoms' parts largely cancel, can be much further off."}, "notes": ["The coefficients are the independent ones of one domain, in Voigt's notation, with x along a and y in the plane of a and b. e is for a held strain, and d for a free crystal.", "The remaining notes are on the crystal's structure and ground state.", "The gap in r²SCAN is typically 20 to 30% too narrow, by our tests."], "caution": "Some of these results are doubtful; see the notes after them.", "values": {"largest_longitudinal_e_C_per_m2": null, "largest_longitudinal_d_pC_per_N": null, "largest_shear_d_pC_per_N": null, "size_of_hydrostatic_d_pC_per_N": null, "largest_longitudinal_g_mV_m_per_N": null, "largest_thickness_coupling_k2_percent": null, "largest_shear_thickness_coupling_k2_percent": null, "largest_clamped_film_e31f_C_per_m2": null, "largest_harvesting_figure_GPa": null, "e_C_per_m2": null, "d_pC_per_N": null}, "structure": {"cell": {"a": 8.678, "b": 11.314, "c": 7.424}, "sites": [["La", "4a", 0.1267, 0, 0], ["P", "4a", 0.7475, 0, 0], ["P", "8c", 0.0075, 0.3262, 0.451], ["O", "4b", 0, 0.3768, 0.25], ["O", "8c", 0.0231, 0.1976, 0.0438], ["O", "8c", 0.1384, 0.3916, 0.96], ["O", "8c", 0.15, 0.3725, 0.5356], ["O", "8c", 0.1563, 0.0194, 0.6658]], "relaxed_in": "r²SCAN", "starting_structure": "a measured one from the Crystallography Open Database"}, "ground_state": {"method": "r²SCAN", "program": "dft", "energy_above_hull_meV_per_atom": 0, "magnetic_order": "none"}, "notes_on_the_results": {"notes": ["The numbers that follow are only as calculated, and are too unsure to count as results. A small error in the forces would change the coefficients e by more than a quarter, mostly through the vibration at 47 cm⁻¹. That vibration's kinetic energy is 89% O.", "Piezoelectric stress coefficients, with x along a and y in the plane of a and b: e₁₄ = 0.01, e₂₅ = −0.13 and e₃₆ = 0.06 C/m². Strain coefficients, for a free crystal, as calculated but too unsure to count: d₁₄ = 0.5, d₂₅ = −8.9 and d₃₆ = 2.6 pC/N.", "Elastic constants, with the atoms free and no field: C₁₁ = 159, C₁₂ = 66.6, C₁₃ = 31.4, C₂₂ = 148, C₂₃ = 15.0, C₃₃ = 117, C₄₄ = 11.0, C₅₅ = 14.9 and C₆₆ = 21.2 GPa.", "The longitudinal e is largest in size along (x, y, z) = (0.58, 0.58, 0.58), at −0.03 C/m². Of that, +0.07 comes from the electrons with the atoms held, and −0.10 from the atoms' shifts, to which the vibration at 993 cm⁻¹ (80% O and 20% P, by kinetic energy) gives −0.08.", "A plate's most nearly longitudinal thickness vibration has a coupling k² of under 0.1%, however the plate is cut. A shear thickness vibration's k² is too unsure to count as a result, since a small error in the forces would change it by more than a quarter.", "A clamped film's transverse coefficient e₃₁,f is too unsure to count as a result, since a small error in the forces would change it by more than a quarter.", "The strain coefficients d are too unsure to count one by one, since together they would change by more than a quarter with C₁₁, C₂₂, … C₆₆ each 1 GPa stiffer and the vibrations stiffer by their likely error. Most of that change comes from the vibrations, the lowest of which is at 37 cm⁻¹. So stiffened, the largest longitudinal d would be 0.2 pC/N, a plate's largest voltage coefficient g would be 3.5 mV m/N and the largest shear coefficient would be 4.3 pC/N. The crystal isn't polar, so an equal pressure on all sides gives no polarisation.", "Those oversensitive figures came out as follows: the shear k² 0.5%, e₃₁,f 0.16 C/m², e₃₁,f²/ε 0.4 GPa, the largest longitudinal d 1.1 pC/N, a plate's largest g 17.3 mV m/N and the largest shear coefficient 8.9 pC/N.", "The remaining notes are on the crystal's structure and ground state.", "Learned potentials relaxed some other structures of this formula and put them higher, and DFT didn't calculate them, so one may still be lower."]}, "run_times": {"this_property": ["r²SCAN DFPT Γ-point phonons, permittivity and Born charges with their ground state (26 atoms, 36 k-points, 36-point k-mesh for the density and further k-points of its own for the field's response): 67 s on 16 vCPUs (AMD EPYC).", "r²SCAN single point with Berry-phase polarisation (26 atoms, 4×4×4 k-mesh): 67 s on 4 vCPUs (AMD EPYC).", "r²SCAN single point with Berry-phase polarisation, 6 runs (26 atoms, 4×4×4 k-mesh): 27 to 36 s each on 16 vCPUs (AMD EPYC), summing to 3.3 min.", "Together these used 75 vCPU-minutes."]}}